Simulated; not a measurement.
{"title": "On fluorinated monoclinic HfO₂(-111), with 18.3 F per nm², one Hf atom takes 1 NMe₂ in exchange for the surface's halide", "sort": "ligand exchange", "process": "A model of a step in thermal atomic layer etching. Materials and reagents are varied systematically, so this pair needn't be a known or workable etch.", "surface": "fluorinated monoclinic HfO₂(-111), with 18.3 F per nm². The reacting atom is one of the top Hf atoms, chosen for its bonds to F. As prepared it has 5 F and 3 O as neighbours, of which 1 F is terminal. But the starting surface here is a rebuilt form that a search found, 1.19 eV below the prepared one in r²SCAN+rVV10, in which the Hf atom has already come out onto the surface, 6.3 Å from its site, and has 6 F as neighbours. An O and an F have also traded sites 8 Å from that atom, which gives 0.2 eV of that gain.", "notation": "Each energy is that of its equation's right side less the left, so it's negative where energy is released. What isn't in square brackets is a gas. NMe₂ is dimethylamide.", "series": [{"series": "On fluorides and fluorinated surfaces, a metal atom takes 1 NMe₂ in exchange for the surface's halide", "what_changes": "the surface", "here": "fluorinated monoclinic HfO₂(-111), with 18.3 F per nm²"}, {"series": "On surfaces of HfO₂ that end in a halide, a metal atom takes 1 NMe₂ in exchange for the surface's halide", "what_changes": "the face or the site", "here": "fluorinated monoclinic HfO₂(-111), with 18.3 F per nm²"}, {"series": "On fluorinated monoclinic HfO₂(-111), with 18.3 F per nm², one Hf atom takes 1 of an anionic ligand in exchange for the surface's halide", "what_changes": "the ligand", "here": "NMe₂"}, {"series": "On fluorinated monoclinic HfO₂(-111), with 18.3 F per nm², one Hf atom takes one NMe₂ after another", "what_changes": "their number", "here": 1}], "method": {"slab": "The slab was cut from the bulk crystal, with 3 trilayers, of which the lowest is held. Some of the top layer's O were each exchanged for two F, at places that were sought with the learned potential PET-MAD and ranked in r²SCAN+rVV10. That layer is an oxyfluoride, with about a quarter of the F below the surface. Its back has the same ending, which is held too. For this record DFT relaxed all but the 48 held atoms of the slab's 132 (Hf₃₆O₄₈F₄₈), in a periodic cell of 11.87 by 12.09 Å at 114° (1.31 nm²) that is 30 Å high.", "dft": "Plane-wave PAW DFT in our DFT code, with a cutoff of 570 eV (around which the plane waves fade out), the Γ point alone, Gaussian smearing of 0.02 eV and a dipole correction. Each gas is one molecule in a box, at the same cutoff. Structures were converged on r²SCAN+rVV10's own forces, to 0.03 eV/Å unless a doubt says otherwise, by our optimiser, in which a learned potential only chooses the next point. Each energy is then a single point with a search for lower electronic states, magnetic ones included. The values in HSE06-D3(BJ), rev-vdW-DF2, RPBE and ωB97M-V are such single points on r²SCAN+rVV10's structures, and not those methods' own minima or saddles. RPBE has no dispersion term, so can put a state that dispersion binds, as it does a large adsorbed molecule, far too high.", "search": "Each changed surface was searched with the potential PET-MAD-S 1.6, learned from r²SCAN without spin, with D3(BJ) added, in 576 to 816 relaxations from random starts, short hot dynamics, ligands placed anew and hops of anions. Only forms in which every ligand is whole and bonded to the reacting atom, and no other metal atom has moved by over 1.6 Å, were counted. Those counts include a deeper search, from new starts and with more moves of anions, for the starting surface, the surface with 1 NMe₂ on its Hf atom and 1 F fewer and the surface without its Hf atom and 4 F. The prepared surface stays the start unless DFT puts another form over 0.1 eV lower. For the surface with 1 NMe₂ on its Hf atom and 1 F fewer, DFT also relaxed a form that was found from another start, or on the matching slab of Zr. A further search began from a form of the state before that DFT had relaxed. More starts were then made from these states' forms and their relatives' (with other ligands, or more or fewer, on this slab or a like one), and most were first relaxed and ranked with a second learned potential. Such a start led DFT to the given form of [the starting surface], [the surface with 1 NMe₂ on its Hf atom and 1 F fewer] and [the surface without its Hf atom and 4 F]. This record's counts and times leave out that ranking, and the starts that weren't kept. Molecules' shapes and spins were searched with the learned potential OrbMol-v2. DFT relaxed the lowest one or few of each, and its own lowest is given. A lower form may exist."}, "known_errors": ["This sort missed our check against the temperatures at which chlorosilanes and TiCl₄ begin to etch fluoride powders, which tests only an order. Over 17 cases, the energy of an atom's whole removal from one flat face in r²SCAN+rVV10 put 28 of 38 like pairs (74%) in the measured order, where the mark was 75% and chance gives 50%. Those cases rest on seven slabs, and no other ligand or sort of surface was tested.", "A search with twice the effort and another seed led DFT to a form of one of the changed surfaces over 0.1 eV lower in 11 of 46 repeated cases (by up to 1.33 eV). Those repeats were made without any deeper search. On halides, slabs with 1.5 to 2.1 times the atoms changed 12 cases' energies by 0.076 eV on average (2.1% of their mean size), and by at most 0.22. VASP, on the same structures and where it found the same total moments, changed 26 cases' energies by 0.035 eV on average (1.3% of their mean size), and by at most 0.18. A finer k-mesh changed 24 cases' energies by 0.007 eV on average (0.2% of their mean size), and by at most 0.08.", "With two or more ligands on the atom, one search alone can miss a far lower form. ", "Molecules and crystals passed our check of the changes between like cases, against measured or tabulated enthalpies, which include the vibrations that these energies lack. r²SCAN+rVV10's mean errors, with their shares of the enthalpies' mean size, were 0.17 eV (5%) for 19 sublimations of halides, 0.10 eV (9%) for 13 gaseous dimers and adducts, 0.31 eV (33%) for 9 gas reactions that each exchange two to four F for Cl (half of it from InF₃ alone) and 0.33 eV (35%) for 4 reactions that form gaseous acetylacetonates. In the first two groups its values mostly lie above the enthalpies. On r²SCAN+rVV10's structures the four shares were 4, 8, 50 and 52% in HSE06-D3(BJ); 11, 10, 39 and 46% in rev-vdW-DF2; 43, 42, 41 and 53% in RPBE; 4, 5, 35 and 24% in ωB97M-V.", "Energies are electronic ones, extrapolated to no smearing, with no zero-point, thermal or entropy terms and no spin–orbit coupling. They hold for this slab and coverage, and the slab's size wasn't varied for this case.", "These are differences between minima. No barrier was calculated, nor any decomposition of the ligands, and each gas is the one written molecule, though some would condense or form larger ones."], "doubts": ["Some of these results are doubtful; see the notes after them."], "values": [{"quantity": "energy to take up the last ligand from its acid", "definition": "[the starting surface] + HNMe₂ → [the surface with 1 NMe₂ on its Hf atom and 1 F fewer] + HF", "eV": {"r²SCAN+rVV10": 0.75, "HSE06-D3(BJ)": 0.87, "rev-vdW-DF2": 1.05, "ωB97M-V": 0.69}}, {"quantity": "energy for the atom to leave with its ligands", "definition": "[the surface with 1 NMe₂ on its Hf atom and 1 F fewer] → [the surface without its Hf atom and 4 F] + HfF₃(NMe₂)", "eV": {"r²SCAN+rVV10": 3.13, "HSE06-D3(BJ)": 2.76, "rev-vdW-DF2": 2.19, "ωB97M-V": 3.27}}, {"quantity": "energy for the atom to leave as its plain halide", "definition": "[the starting surface] → [the surface without its Hf atom and 4 F] + HfF₄", "eV": {"r²SCAN+rVV10": 2.78, "HSE06-D3(BJ)": 2.59, "rev-vdW-DF2": 2.19, "RPBE": 1.03, "ωB97M-V": 2.87}, "agreement": "The 4 methods with dispersion agree on the sign, and span 0.68 eV, or 24% of r²SCAN+rVV10's value. RPBE, without dispersion, has the same sign as r²SCAN+rVV10."}, {"quantity": "energy of the whole removal from this site", "definition": "[the starting surface] + HNMe₂ → [the surface without its Hf atom and 4 F] + HfF₃(NMe₂) + HF", "eV": {"r²SCAN+rVV10": 3.88, "HSE06-D3(BJ)": 3.63, "rev-vdW-DF2": 3.24, "RPBE": 2.2, "ωB97M-V": 3.96}, "agreement": "The 4 methods with dispersion agree on the sign, and span 0.72 eV, or 19% of r²SCAN+rVV10's value. RPBE, without dispersion, has the same sign as r²SCAN+rVV10."}, {"quantity": "energy to take up the last ligand from another reagent", "definition": "[the starting surface] + Ga(NMe₂)₃ → [the surface with 1 NMe₂ on its Hf atom and 1 F fewer] + GaF(NMe₂)₂", "eV": {"r²SCAN+rVV10": 0.01, "HSE06-D3(BJ)": 0.18, "rev-vdW-DF2": 0.36, "ωB97M-V": -0.01}}, {"quantity": "energy of the whole removal from this site by that reagent", "definition": "[the starting surface] + Ga(NMe₂)₃ → [the surface without its Hf atom and 4 F] + HfF₃(NMe₂) + GaF(NMe₂)₂", "eV": {"r²SCAN+rVV10": 3.14, "HSE06-D3(BJ)": 2.94, "rev-vdW-DF2": 2.55, "RPBE": 1.29, "ωB97M-V": 3.26}, "agreement": "The 4 methods with dispersion agree on the sign, and span 0.71 eV, or 23% of r²SCAN+rVV10's value. RPBE, without dispersion, has the same sign as r²SCAN+rVV10."}], "notes": ["With 1 NMe₂, 1 of the surface's own O has changed site. That state's energy includes this, on which the methods can differ much.", "With 1 NMe₂, the Hf atom has moved 6.5 Å from its place in the rebuilt surface."], "states": {"about": "All of these are r²SCAN+rVV10's, unless a key names another method. An atom's number is its place in the cell, and a bonded neighbour is any atom within about 1.3 times the sum of the covalent radii. A slab's gap and edges are those of the whole thin slab at its k-points, surface states and underside included, so they aren't the material's own. Where a molecule has no bound empty level, its LUMO is a state of its box. The dipole is the whole cell's, and is positive where its positive end is on top. Numbers differ from state to state. Positions are those of the reacting atom, its ligands and their bonded neighbours, or of the atoms around a vacancy, with the vacuum along +z.", "each": [{"state": "the starting surface", "formula": "Hf₃₆O₄₈F₄₈", "other_starts_relaxed_by_dft_lie_higher_by_eV": [0.22, 0.35, 0.62, 0.67, 0.68, 0.76, 0.77, 0.9, 1.19], "bonded_neighbours_Å": {"Hf112": "F127 1.88, F131 1.89, F95 1.89, F125 2.19, F130 2.20, F128 2.22"}, "bonds_that_tie_it_to_the_surface_Å": {"Hf112": [2.19, 2.2, 2.22]}, "bader_charges_e": {"Hf112": 2.85}, "gap_eV": {"r²SCAN+rVV10": 5.09, "HSE06-D3(BJ)": 6.27}, "band_edges_from_the_vacuum_eV": {"r²SCAN+rVV10": {"highest_filled": -9.91, "lowest_empty": -4.83}, "HSE06-D3(BJ)": {"highest_filled": -10.78, "lowest_empty": -4.51}}, "dipole_e_Å": -0.24, "positions_Å": "F95 0.26 -3.77 18.75; Hf112 -0.50 -2.18 18.07; F125 -1.22 -0.74 16.59; F127 -1.98 -1.86 19.19; F128 0.85 -2.43 16.33; F130 -1.84 -3.41 16.84; F131 0.70 -0.86 18.68"}, {"state": "the surface with 1 NMe₂ on its Hf atom and 1 F fewer", "formula": "Hf₃₆C₂H₆NO₄₈F₄₇", "other_starts_relaxed_by_dft_lie_higher_by_eV": [0.21, 0.42, 0.46, 0.73, 0.83, 0.84, 1.48, 1.49, 1.56, 1.64], "bonded_neighbours_Å": {"Hf111": "F131 1.88, F126 1.98, F123 2.03, F121 2.15, N132 2.14, O108 2.33"}, "bonds_that_tie_it_to_the_surface_Å": {"Hf111": [1.98, 2.03, 2.15, 2.33]}, "ligands'_bonds_to_metal_atoms_Å": ["NMe₂: N132–Hf111 2.14, N132–Hf113 2.35"], "rise_from_its_starting_place_Å": -0.81, "bader_charges_e": {"Hf111": 2.77, "N132": -1.29, "sum over the ligands": -0.48}, "gap_eV": {"r²SCAN+rVV10": 4.15, "HSE06-D3(BJ)": 5.19}, "band_edges_from_the_vacuum_eV": {"r²SCAN+rVV10": {"highest_filled": -7.84, "lowest_empty": -3.69}, "HSE06-D3(BJ)": {"highest_filled": -8.58, "lowest_empty": -3.39}}, "dipole_e_Å": 0.58, "positions_Å": "O108 -6.16 1.44 14.99; Hf111 -5.70 1.66 17.26; Hf113 -7.61 -0.28 15.04; F121 -4.29 2.95 16.30; F123 -6.89 3.21 16.74; F126 -4.24 0.55 16.52; F131 -5.40 1.85 19.11; N132 -7.26 0.21 17.31; C133 -8.40 0.81 18.07; C134 -6.75 -0.93 18.15; H135 -8.05 1.20 19.03; H136 -9.15 0.05 18.28; H137 -8.89 1.61 17.52; H138 -6.83 -0.67 19.20; H139 -5.71 -1.17 17.92; H140 -7.34 -1.84 17.97"}, {"state": "HNMe₂", "formula": "C₂H₇N", "bonded_neighbours_Å": {"H1": "N2 1.01"}, "bader_charges_e": {"H1": 0.34, "N2": -1.03}}, {"state": "HF", "formula": "HF", "bonded_neighbours_Å": {"H1": "F2 0.92"}, "bader_charges_e": {"H1": 0.72, "F2": -0.72}}, {"state": "the surface without its Hf atom and 4 F", "formula": "Hf₃₅O₄₈F₄₄", "other_starts_relaxed_by_dft_lie_higher_by_eV": [0.29, 0.32, 0.35, 0.35, 0.69, 0.93, 1.0, 1.0, 1.02, 1.18], "bonded_neighbours_Å": {"F124": "Hf105 1.89", "F126": "Hf111 1.89", "F121": "Hf103 1.89", "Hf105": "F124 1.89, F100 2.22, O93 2.11, O110 2.14, O88 2.18, O86 2.21, O80 2.23", "F123": "Hf106 1.90", "Hf112": "F127 1.87, F116 2.10, F99 2.22, F113 2.43, O85 2.05, O110 2.12, O88 2.14", "Hf106": "F123 1.90, F119 2.18, O89 2.10, O108 2.12, O85 2.14, O91 2.23, O79 2.27"}, "gap_eV": {"r²SCAN+rVV10": 5.04, "HSE06-D3(BJ)": 6.23}, "dipole_e_Å": -0.01, "positions_Å": "Hf105 -3.50 9.35 14.50; Hf106 2.61 13.06 14.53; Hf112 -0.61 10.79 15.18; F121 -6.46 10.78 16.63; F123 2.82 12.85 16.41; F124 -3.72 9.42 16.38; F126 -7.11 7.24 16.94"}, {"state": "HfF₃(NMe₂)", "formula": "HfC₂H₆NF₃", "bonded_neighbours_Å": {"Hf1": "F4 1.90, F3 1.90, F2 1.90, N5 1.99"}, "bader_charges_e": {"Hf1": 2.66, "F2": -0.72, "F3": -0.72, "F4": -0.71, "N5": -1.29}, "homo_lumo_gap_eV": {"r²SCAN+rVV10": 4.96, "HSE06-D3(BJ)": 5.78}, "positions_Å": "Hf1 7.86 9.25 9.48; F2 7.31 10.75 8.45; F3 6.28 8.40 10.15; F4 9.09 9.70 10.85; N5 8.76 7.96 8.26; C6 10.10 7.42 8.30; C7 7.98 7.47 7.14; H8 10.66 7.66 7.38; H9 10.09 6.33 8.41; H10 10.66 7.83 9.15; H11 8.43 7.74 6.18; H12 6.96 7.89 7.15; H13 7.88 6.38 7.17"}, {"state": "HfF₄", "formula": "HfF₄", "bonded_neighbours_Å": {"Hf1": "F5 1.89, F2 1.89, F4 1.89, F3 1.89"}, "bader_charges_e": {"Hf1": 2.78, "F5": -0.69}}, {"state": "Ga(NMe₂)₃", "formula": "GaC₆H₁₈N₃", "bonded_neighbours_Å": {"Ga1": "N11 1.81, N20 1.81, N2 1.81"}, "bader_charges_e": {"Ga1": 1.65, "N20": -1.27}}, {"state": "GaF(NMe₂)₂", "formula": "GaC₄H₁₂N₂F", "bonded_neighbours_Å": {"Ga1": "F2 1.76, N3 1.79, N12 1.79"}, "bader_charges_e": {"Ga1": 1.75, "F2": -0.75, "N12": -1.28}}]}, "notes_on_the_results": {"doubts": ["In the surface with 1 NMe₂ on its Hf atom and 1 F fewer, 3 atoms that lay over 6 Å from the site have moved by over 0.9 Å, so its energy includes a wider rearrangement, and may depend on the cell."]}, "run_times": ["r²SCAN+rVV10 relaxation in our DFT code, with the learned potential PET-MAD choosing the steps, 37 runs (127 to 140 atoms): 49 to 503 s each on 16 vCPUs (AMD EPYC, AMD EPYC 9755, Intel Xeon).", "r²SCAN+rVV10 single point in our DFT code, with a search for lower electronic states, 37 runs (127 to 140 atoms): 107 to 412 s each on 16 vCPUs (AMD EPYC, AMD EPYC 9755, Intel Xeon).", "search for low forms with the learned potential PET-MAD and D3(BJ), 9 runs (127 to 140 atoms): 1,210 to 7,821 s each on 16 vCPUs (AMD EPYC, Intel Xeon).", "search for low forms with the learned potential PET-MAD and D3(BJ), 2 runs (132 atoms): 2,645 to 3,143 s each on 32 vCPUs (AMD EPYC).", "rev-vdW-DF2 single point in our DFT code, with a search for lower electronic states, 4 runs (127 to 140 atoms): 71 to 174 s each on 16 vCPUs (AMD EPYC, AMD EPYC 9755).", "RPBE single point in our DFT code, with a search for lower electronic states, 4 runs (127 to 140 atoms): 51 to 153 s each on 16 vCPUs (AMD EPYC, AMD EPYC 9755).", "HSE06-D3(BJ) single point in our DFT code, with a search for lower electronic states, 4 runs (127 to 140 atoms): 23 to 26 s each on one H100.", "ωB97M-V single point in our DFT code, with a search for lower electronic states, 4 runs (127 to 140 atoms): 56 to 83 s each on one H100.", "search for a molecule's low forms with the learned potential OrbMol-v2, 6 runs (2 to 28 atoms): 16 to 105 s each on 8 vCPUs (AMD EPYC, Intel Xeon).", "r²SCAN+rVV10 relaxation of a molecule in our DFT code, with the learned potential OrbMol-v2 choosing the steps, 6 runs (2 to 28 atoms): 12 to 84 s each on 16 vCPUs (AMD EPYC).", "r²SCAN+rVV10 single point of a molecule in our DFT code, with a search for lower electronic states, 4 runs (2 to 13 atoms): 32 to 144 s each on 8 vCPUs (AMD EPYC).", "rev-vdW-DF2 single point of a molecule in our DFT code, with a search for lower electronic states, 4 runs (2 to 13 atoms): 18 to 73 s each on 8 vCPUs (AMD EPYC).", "RPBE single point of a molecule in our DFT code, with a search for lower electronic states, 4 runs (2 to 13 atoms): 9 to 48 s each on 8 vCPUs (AMD EPYC).", "HSE06-D3(BJ) single point of a molecule in our DFT code, with a search for lower electronic states, 2 runs (2 to 10 atoms): 19 to 29 s each on 8 vCPUs (AMD EPYC).", "ωB97M-V single point of a molecule in our DFT code, with a search for lower electronic states, 2 runs (2 to 10 atoms): 66 to 83 s each on 8 vCPUs (AMD EPYC).", "HSE06-D3(BJ) single point of a molecule in our DFT code, with a search for lower electronic states, 4 runs (5 to 28 atoms): 11 to 15 s each on one H200.", "ωB97M-V single point of a molecule in our DFT code, with a search for lower electronic states, 3 runs (13 to 28 atoms): 17 to 29 s each on one H200.", "ωB97M-V single point of a molecule in our DFT code, with a search for lower electronic states (5 atoms): 17 s on one H100.", "r²SCAN+rVV10 single point of a molecule in our DFT code, with a search for lower electronic states, 2 runs (20 to 28 atoms): 36 to 44 s each on 16 vCPUs (AMD EPYC).", "rev-vdW-DF2 single point of a molecule in our DFT code, with a search for lower electronic states, 2 runs (20 to 28 atoms): 24 s each on 16 vCPUs (AMD EPYC).", "RPBE single point of a molecule in our DFT code, with a search for lower electronic states, 2 runs (20 to 28 atoms): 15 to 16 s each on 16 vCPUs (AMD EPYC)."]}